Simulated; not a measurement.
{"formula": "Ca2MnVO6", "space_group": "P-1", "property": "band gap", "method": {"name": "HSE06, without phonons or spin–orbit coupling", "program": "dft", "known_error": "In our tests on 44 magnetic insulators of 3d metals, HSE06 missed the measured gap, mostly an edge of absorption, by 0.7 eV on average, and was usually too wide."}, "notes": ["Whether the gap is direct is judged in the zone of the magnetic cell, which is twice as large as the crystal's primitive cell and folds its bands.", "HSE06 can hold up moments and open a false gap in a compound that is really a metal, as many with one d electron or a mixed valence are.", "The remaining notes are on the crystal's structure and ground state.", "r²SCAN+U can choose the wrong magnetic order, or give one to a crystal that really has none.", "With a U, an order of the d orbitals can distort a crystal far more than it really does."], "caution": "The crystal's structure or ground state is in some doubt; see the notes after the results.", "structure": {"cell": {"a": 5.36, "b": 5.469, "c": 7.422, "alpha": 89.66, "beta": 89.68, "gamma": 87.01}, "sites": [["Ca", "2i", 0.004, 0.5492, 0.2492], ["Ca", "2i", 0.4888, 0.046, 0.2497], ["Mn", "1a", 0, 0, 0], ["Mn", "1h", 0.5, 0.5, 0.5], ["V", "1b", 0, 0, 0.5], ["V", "1e", 0.5, 0.5, 0], ["O", "2i", 0.0783, 0.0188, 0.7484], ["O", "2i", 0.1839, 0.2696, 0.4577], ["O", "2i", 0.2285, 0.3138, 0.0379], ["O", "2i", 0.2912, 0.7938, 0.4589], ["O", "2i", 0.2958, 0.7907, 0.0408], ["O", "2i", 0.4234, 0.5216, 0.7515]], "relaxed_in": "r²SCAN+U (U = 1.7 eV on Mn and 1 eV on V)", "starting_structure": "a calculated one from the Alexandria database"}, "values": {"band_gap_eV": 1.21, "gap_type": "indirect", "least_direct_gap_eV": 1.46, "sizes_of_the_largest_moments_within_atomic_spheres_μB": {"Mn": 3.27}}, "ground_state": {"method": "r²SCAN+U", "program": "dft", "energy_above_hull_meV_per_atom": 68, "band_gap_eV": 0.0, "magnetic_order": "antiferromagnetic"}, "notes_on_the_results": {"notes": ["The structure was relaxed as a metal's, since r²SCAN+U leaves it no gap.", "The remaining notes are on the crystal's structure and ground state.", "The crystal's relaxation began in space group P2_1/c with 20 atoms in the primitive cell, and didn't keep that symmetry.", "Against the structure on which the magnetic orders were first compared, the lowest one's relaxation strains the crystal by up to 2.8% and shifts atoms by up to 0.09 Å.", "The crystal comes out as a metal with its U, which suits insulators: a U favours moments, and an order of charges or orbitals that would open a gap can be missed."]}, "run_times": {"this_property": ["HSE06 single point with band energies, 2 runs (40 atoms, 36 k-points, spin-polarised): 1.7 min (bands at 7 k-points) and 2.4 min (bands at 5 k-points) on 32 vCPUs (AMD EPYC)."]}}